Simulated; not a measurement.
{"formula": "V5Mn6Si", "space_group": "Cmmm", "property": "relaxed structure and formation energy", "method": {"name": "r²SCAN", "program": "dft", "known_error": "On magnetic metals in our tests, it missed measured formation enthalpies by 0.08 eV per atom and volumes by 2% on average. Its competing phases and elements may have used any of our builds. Put on one zero, their energies agreed within 0.13 meV per atom in nine of ten, but about one magnetic run in fifty ended in another state."}, "notes": ["A learned potential took the relaxation's first steps, and DFT finished it. No distortion of lower symmetry was looked for, except any that an order of spins or orbitals brings, so the crystal may be unstable against one.", "The hull is built from a list of measured and predicted phases of these elements, in the same method. Most of those were relaxed by a learned potential and then loosely by DFT, which in a few left the potential's cell as it was.", "In our tests the cohesive energies of 22 transition metals missed by 0.4 eV per atom on average, and a compound carries its elements' errors in proportion.", "The states at the Fermi level are averaged over about 0.1 eV.", "A label such as V1 counts that element's sites, in the structure's order.", "The formation energy is relative to bcc V, antiferromagnetic δ-Mn (lower in r²SCAN than its usual form) and diamond Si.", "Our list of phases has no other structure of this formula, so none was compared.", "r²SCAN can give a metal moments that are too large, or that the real one lacks, and can choose the wrong order.", "r²SCAN's large moments on V made several metals' volumes over 5% too large in our tests."], "structure": {"cell": {"a": 4.202, "b": 12.614, "c": 5.959}, "sites": [["V", "2a", 0, 0, 0], ["V", "4i", 0, 0.3334, 0], ["V", "4j", 0, 0.3378, 0.5], ["Mn", "4l", 0, 0.5, 0.2469], ["Mn", "8n", 0, 0.1668, 0.2498], ["Si", "2d", 0, 0, 0.5]], "relaxed_in": "r²SCAN", "before_relaxation": {"source": "a calculated one from the Alexandria database", "space_group": "Cmmm", "cell": {"a": 4.046, "b": 12.137, "c": 5.726}, "sites": [["V", "2a", 0, 0, 0], ["V", "4i", 0, 0.3327, 0], ["V", "4j", 0, 0.3372, 0.5], ["Mn", "4l", 0, 0.5, 0.2478], ["Mn", "8n", 0, 0.1677, 0.2499], ["Si", "2d", 0, 0, 0.5]]}}, "values": {"formation_energy_eV_per_atom": -0.287, "energy_above_hull_meV_per_atom": 8, "cohesive_energy_eV_per_atom": 4.24, "band_gap_eV": 0.0, "states_at_fermi_level_per_eV_per_atom": 0.39, "unenhanced_sommerfeld_coefficient_mJ_per_K2_per_mol_of_atoms": 0.91, "density_g_per_cm3": 6.44, "volume_Å3_per_atom": 13.16, "magnetic_order": "ferrimagnetic", "kind_of_order_is_decided_in_this_method": true, "net_moment_μB_per_formula_unit": 5.01, "dimensions_of_bonding": 3, "is_polar": false, "nearest_neighbours_Å": {"V–Mn": 2.54, "Mn–Si": 2.58}, "neighbours": {"V1": "8 Mn (4 at 2.57 and 4 at 2.58 Å), 4 V at 2.97 Å and 2 Si at 2.98 Å", "V2": "8 Mn at 2.57 Å and 6 V (4 at 2.97 and 2 at 2.98 Å)", "V3": "8 Mn (2 at 2.54, 4 at 2.58 and 2 at 2.62 Å), 2 Si at 2.93 Å and 4 V (2 at 2.98 and 2 at 3.05 Å)", "Mn1": "6 V (2 at 2.54 and 4 at 2.57 Å), 2 Si at 2.59 Å and 6 Mn (1 at 2.94, 4 at 2.97 and 1 at 3.02 Å)", "Mn2": "7 V (3 at 2.57, 3 at 2.58 and 1 at 2.62 Å), 1 Si at 2.58 Å and 6 Mn (4 at 2.97 and 2 at 2.98 Å)", "Si": "8 Mn (4 at 2.58 and 4 at 2.59 Å) and 6 V (4 at 2.93 and 2 at 2.98 Å)"}, "lowest_mixture_of_other_formulas": [{"formula": "V3Mn4Si", "space_group": "R-3m", "share_of_atoms": 0.667, "formation_energy_eV_per_atom": -0.331, "structure_is_by_analogy": true}, {"formula": "VMn", "space_group": "Pm-3m", "share_of_atoms": 0.333, "formation_energy_eV_per_atom": -0.224, "structure_is_from": "the Materials Project"}], "energy_above_that_mixture_meV_per_atom": 8}, "run_times": {"relaxation_and_ground_state": ["The learned potential PET-OMat, first guess at the structure, which DFT may not use (12 atoms): 9 s on 4 vCPUs (AMD EPYC).", "r²SCAN single point (12 atoms, 72 k-points, spin-polarised): 82 s on 4 vCPUs (Intel Xeon).", "r²SCAN relaxation, 3 runs: from 8 s (12 atoms, 270 k-points, 6 steps) to 39 s (12 atoms, 270 k-points, spin-polarised, 9 steps) on 16 vCPUs, summing to 84 s.", "r²SCAN single point, 62 runs (12 atoms): from 17 s (192 k-points, light settings) to 72 s (192 k-points, spin-polarised, light settings) on 4 vCPUs (Intel Xeon), summing to 46 min.", "r²SCAN single point, 28 runs (spin-polarised): from 9 s to 46 s (both of those: 12 atoms, 192 k-points, light settings) on 16 vCPUs, summing to 9.4 min.", "r²SCAN single point with band energies (12 atoms, 540 k-points, bands at 244 k-points, spin-polarised): 30 s on 16 vCPUs (Intel Xeon).", "Together these used 6.2 vCPU-hours."]}}